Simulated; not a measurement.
{"formula": "CaFeRh", "space_group": "Imma", "property": "electric field gradients and quadrupole couplings", "method": {"name": "r²SCAN", "program": "dft", "known_error": "In our tests on 74 crystals, none a known magnet or with a U, 83 quadrupole couplings lay typically 10% from the measured ones, but small ones can be far off, and in four salts with nearly degenerate d orbitals Fe's Mössbauer splittings were mostly 1.6 to 3 times too large."}, "notes": ["The gradients are for atoms at rest. Vzz is the tensor's principal value of largest size. A coupling is the size of eQVzz/h, for the isotope's tabulated quadrupole moment Q (Stone, IAEA, INDC(NDS)-0833, 2021).", "The remaining notes are on the crystal's structure and ground state.", "r²SCAN puts the magnetic metals Cr, Fe and Co too low in energy beside many of their compounds, so one that has been made can seem unstable, most of all where that element is among its competing phases.", "r²SCAN can give a metal moments that are too large, or that the real one lacks, and can choose the wrong order."], "caution": "Some of these results are doubtful; see the notes after them.", "values": {"sites": {"Ca": {"Vzz_1e21_V_per_m2": -0.88, "asymmetry": 0.59, "isotope": "43Ca", "quadrupole_coupling_size_MHz": 0.873, "highest_NQR_line_MHz": 0.18}, "Fe": {"Vzz_1e21_V_per_m2": -5.27, "asymmetry": 0.53}, "Rh": {"Vzz_1e21_V_per_m2": -9.48, "asymmetry": 0.38}}}, "structure": {"cell": {"a": 5.159, "b": 5.633, "c": 7.218}, "sites": [["Ca", "4e", 0, 0.25, 0.6287], ["Fe", "4c", 0.25, 0.25, 0.25], ["Rh", "4a", 0, 0, 0]], "relaxed_in": "r²SCAN", "starting_structure": "a calculated one from the Alexandria database"}, "ground_state": {"method": "r²SCAN", "program": "dft", "energy_above_hull_meV_per_atom": 87, "magnetic_order": "antiferromagnetic"}, "notes_on_the_results": {"notes": ["At Fe and Rh, a coarser mesh of k-points may change the gradient by up to a quarter, or by 0.04 × 10²¹ V/m² where it is small.", "The gradients are those of the magnetic state, whose order, uneven filling of the orbitals or slight distortion can give a site a gradient or an asymmetry that the structure's symmetry forbids. Where it makes a site's atoms differ, the largest is given. Vzz runs from −0.88 to −0.52 at Ca and from −9.48 to −8.30 at Rh. An NQR line leaves out the hyperfine field of that order, which would split it.", "The remaining notes are on the crystal's structure and ground state.", "In its magnetic order, a distortion shifts atoms by up to 0.03 Å, which is averaged out in the structure that is given."]}, "run_times": {"this_property": ["r²SCAN single point with electric field gradients, 2 runs (24 atoms, spin-polarised): 4.3 min (240 k-points) and 5.3 min (507 k-points) on 16 vCPUs (Intel Xeon)."]}}